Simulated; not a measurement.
{"formula": "GdCrOS2", "space_group": "C2/m", "property": "orbital make-up of the electronic states", "method": {"name": "r²SCAN, with Löwdin's projections of the states", "program": "our DFT code", "known_error": "In our tests on 61 crystals, our DFT code and VASP agreed within 0.05 eV on a centre and 1 point on a share nine times in ten, but another choice of orbitals often changes a share by 10 to 60% of itself, and typically moves a centre by 0.1 eV, or by 0.3 for an early metal's d and 0.7 for a metal's p."}, "notes": ["Our DFT code projects the states on free atoms' orbitals, made orthogonal by Löwdin's method, and our own script averages over energy, so counts and shares are approximate.", "A shell's centre is the mean energy of the middle 80% of its filled states, over all its element's atoms, and its marks are the means around their 10% and 90% points. Its count includes its share of the bonds, so a formally empty shell has one too.", "What a shell has below the lowest energy that is counted, as in the 2s bands of N, O and F, is left out, so its count can be short.", "r²SCAN puts Gd's filled 4f states about 3 eV too high, and its empty ones too low.", "Energies are from the valence-band top, and states are counted down to −12 eV. A shell may have gaps between its marks, so its centre is a mean and needn't be a level. Weight in a distant band can pull a mark far out, and the centre too.", "The shares of the highest filled and the lowest empty state are means over any states that are degenerate with them. Those within 0.3 eV can differ, since a flatter band nearby can outweigh that state.", "The rest of the states lies in shells that aren't named, such as most elements' outer s, or in no orbital, as between the atoms. Most metals' empty p shells aren't projected on, so their neighbours' counts and shares take in part of that weight.", "The d shell of Gd is wide enough to take in part of the neighbours' states, so its weight in the filled states can be too high.", "These states are calculated without spin–orbit coupling, which would split Gd 4f.", "The remaining notes are on the crystal's structure and ground state.", "r²SCAN can choose the wrong magnetic order, or give one to a crystal that really has none."], "caution": "The crystal's structure or ground state is in some doubt; see the notes after the results.", "values": {"filled_shells": {"Gd 5d": {"electrons_per_atom": 1.3, "centre_eV": -3.93, "lower_mark_eV": -5.6, "upper_mark_eV": -1.7}, "Gd 4f": {"electrons_per_atom": 7.1, "centre_eV": -4.64, "lower_mark_eV": -5.0, "upper_mark_eV": -4.2}, "Cr 3d": {"electrons_per_atom": 4.4, "centre_eV": -2.52, "lower_mark_eV": -4.9, "upper_mark_eV": -1.0}, "O 2p": {"electrons_per_atom": 4.9, "centre_eV": -4.15, "lower_mark_eV": -5.6, "upper_mark_eV": -2.1}, "S 3p": {"electrons_per_atom": 4.7, "centre_eV": -3.21, "lower_mark_eV": -5.3, "upper_mark_eV": -1.3}}, "shares_within_0.3_eV_of_the_valence_band_top_percent": {"S 3p": 85, "Cr 3d": 5, "Gd 5d": 4, "Gd 4f": 1, "O 2p": 1, "the rest": 4}, "shares_within_0.3_eV_of_the_conduction_band_bottom_percent": {"Cr 3d": 65, "S 3p": 18, "Gd 5d": 4, "Gd 4f": 1, "O 2p": 1, "the rest": 12}, "shares_of_the_highest_filled_state_percent": {"S 3p": 90, "Gd 5d": 3, "Gd 4f": 2, "Cr 3d": 1, "O 2p": 1, "the rest": 3}, "shares_of_the_lowest_empty_state_percent": {"Cr 3d": 70, "S 3p": 13, "Gd 5d": 4, "Gd 4f": 1, "the rest": 13}}, "structure": {"cell": {"a": 11.404, "b": 3.627, "c": 7.818, "beta": 90.58}, "sites": [["Gd", "4i", 0.2353, 0, 0.2955], ["Cr", "2a", 0, 0, 0], ["Cr", "2d", 0, 0.5, 0.5], ["O", "4i", 0.333, 0, 0.5619], ["S", "4i", 0.0473, 0, 0.6993], ["S", "4i", 0.3616, 0, 0.9687]], "relaxed_in": "r²SCAN", "starting_structure": "a calculated one, made by putting other elements into a structure from the Materials Project or the Crystallography Open Database and relaxing it with the learned potential PET-OMat"}, "ground_state": {"method": "r²SCAN", "program": "our DFT code", "energy_above_hull_meV_per_atom": 1, "magnetic_order": "antiferromagnetic"}, "notes_on_the_results": {"notes": ["The remaining notes are on the crystal's structure and ground state.", "Without a U, the gap in r²SCAN of a compound with moments on an open d shell can be several times too narrow."]}, "run_times": {"this_property": ["Our DFT code, r²SCAN single point with density of states (20 atoms, 96 k-points, 525-point k-mesh for the density of states, spin-polarised): 3.2 min on 16 vCPUs (Intel Xeon)."]}}